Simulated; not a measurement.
{"formula": "Sc8GeP3Se4", "space_group": "R-3m", "property": "plasma frequency and Fermi velocity", "method": {"name": "r²SCAN", "program": "The DFT code and BoltzTraP2 26.3.1", "known_error": "In our tests on 28 metals, its plasma frequencies missed the measured ones by 13% in the median and were mostly too high, most of all in the magnets Fe and FeSn, at 1.7 and 2.6 times the measured."}, "notes": ["BoltzTraP2 interpolated the bands from 489 irreducible k-points. The sums over the Fermi surface are at 300 K, without spin–orbit coupling. The plasma frequency is Drude's, unscreened. All electrons are taken to have one mean free path λ, which isn't calculated. Correlations that make electrons heavier are left out."], "structure": {"cell": {"a": 7.63, "c": 18.947}, "sites": [["Sc", "6c", 0, 0, 0.2579], ["Sc", "18h", 0.1655, 0.8345, 0.5899], ["Ge", "3a", 0, 0, 0], ["P", "9e", 0.5, 0, 0], ["Se", "3b", 0, 0, 0.5], ["Se", "9d", 0.5, 0, 0.5]], "relaxed_in": "r²SCAN", "starting_structure": "a calculated one from the Alexandria database"}, "values": {"plasma_frequency_eV": 3.99, "rms_fermi_velocity_1e5_m_per_s": 5.88, "resistivity_times_mean_free_path_1e-16_ohm_m2": 18.9, "lowest_plasma_frequency_eV": 3.4, "highest_plasma_frequency_eV": 4.25, "resistivity_times_mean_free_path_along_best_axis_1e-16_ohm_m2": 16.9, "resistivity_times_mean_free_path_along_worst_axis_1e-16_ohm_m2": 24.6}, "ground_state": {"method": "r²SCAN", "program": "dft", "energy_above_hull_meV_per_atom": 6, "magnetic_order": "none"}, "notes_on_the_results": {"notes": ["The plasma frequency is 4.25 eV in the ab plane and 3.40 along c, with a root mean square of 3.99. On their own k-mesh, these sums have 0.35 states per eV and atom at the Fermi level.", "The resistivity times λ is 16.9 × 10⁻¹⁶ Ω m² in the ab plane and 24.6 along c, with a harmonic mean of 18.9."]}, "run_times": {"this_property": ["r²SCAN single point with band energies, 7 runs (16 atoms, 5×5×5 k-mesh): from 9 s (bands at 32 k-points) to 31 s (bands at 320 k-points) on 16 vCPUs (AMD EPYC), summing to 2.4 min.", "BoltzTraP2, band interpolation and Boltzmann transport, 4 runs (16 atoms, 6 bands): from 3 s (32 irreducible k-points) to 5 s (489 irreducible k-points) on 4 vCPUs (AMD EPYC), summing to 16 s.", "Together these used 39 vCPU-minutes."]}}